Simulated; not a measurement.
{"formula": "BaNiIrGe2", "space_group": "I-4m2", "property": "Bader charges", "method": {"name": "r²SCAN, with Bader's analysis of the density", "program": "our DFT code", "known_error": "In our tests on over 100 crystals, our DFT code's and VASP's mean charges of an element differed by 0.01 e in the median, and by about 0.3 e at most, in perchlorates, where our DFT code's match a calculation with all the electrons."}, "notes": ["A Bader charge is not an oxidation state: in a salt it's usually smaller, and in an alloy it also counts how the atoms share the space.", "Our own script averages the atoms' charges, and gives any maximum of the density on a bond between two like atoms of a non-metal or metalloid to those atoms.", "Electrons between the atoms, as in an electride, count as an atom's unless the density has a maximum there.", "The values leave out spin–orbit coupling."], "values": {"mean_charges_e": {"Ba": 1.28, "Ni": -0.04, "Ir": -0.89, "Ge": -0.18}, "mean_basin_volumes_Å3": {"Ba": 26.5, "Ni": 13.8, "Ir": 22.6, "Ge": 21.0}}, "structure": {"cell": {"a": 3.988, "c": 13.187}, "sites": [["Ba", "2a", 0, 0, 0], ["Ni", "2c", 0, 0.5, 0.25], ["Ir", "2d", 0, 0.5, 0.75], ["Ge", "4e", 0, 0, 0.3519]], "relaxed_in": "r²SCAN", "starting_structure": "a calculated one from the Alexandria database"}, "ground_state": {"method": "r²SCAN", "program": "our DFT code", "energy_above_hull_meV_per_atom": 39, "magnetic_order": "none"}, "run_times": {"this_property": ["Our DFT code, r²SCAN single point with Bader charges (5 atoms, 972 k-points): 31 s on 4 vCPUs (AMD EPYC)."]}}